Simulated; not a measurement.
{"molecule": "ScCl3(NMe3)", "what": "How trichloro(trimethylamine)scandium ionises, takes up an electron and breaks into ions, in the gas", "formula": "C3H9Cl3NSc", "ligands": {"NMe3": "trimethylamine"}, "about": "Each species is calculated as one molecule in vacuum, in its lowest form found. Molecules are chosen to fill series, and some have never been made.", "series": ["The ions of MCl3(NMe3), in the gas", "The ions of ScCl3L (L neutral), in the gas", "Ions by the loss of Cl from MCl3(NMe3), in the gas", "Ions by the loss of Cl from ScCl3L (L neutral), in the gas", "Ions by the loss of NMe3 from MCl3(NMe3), in the gas", "Ions by the loss of L from ScCl3L (L neutral), in the gas"], "method": {"program": "PySCF 2.15.1, with density fitting. Our own code converges most of its orbitals, by direct minimisation, moves the atoms, and does some of its sums in a faster order.", "structures": "Relaxed in ωB97X-D3(BJ) and def2-TZVP (def2-SVP on C and H past 12 atoms), with core potentials beyond Kr, and with diffuse s and p functions for an anion. Differences of its forces gave the harmonic vibrations. Hirshfeld's charges and spins rest on spherical, spin-restricted Hartree–Fock atoms in their ground configurations, with fractional fillings.", "search": "A neutral's shapes, conformers and spins were searched with the learned potential OrbMol-v2, and then with DFT. Each ion was relaxed in its likely spins, first in def2-SVP, from the neutral's structure, from forms that the potential proposed and, with up to 8 atoms, from stretched and bent ones. It's the lowest form that any start reached, even if its bonds changed. Other isomers weren't searched for, and may lie lower.", "energies": "Differences of single points on those structures, with all electrons and scalar relativity (X2C), in x2c-TZVPPall with diffuse s, p and d functions (on H, x2c-TZVPall with a diffuse s). Each electronic state is the lowest found in ωB97X-D3(BJ), and the other methods start from it. Open shells are unrestricted, and so is a singlet where that was found to lower it. The main method is ωB97M-V, whose VV10 term is added after convergence, and B2GP-PLYP is a double hybrid. Each species has the spin that is lowest in ωB97M-V, unless all three other functionals put another lower. PBE0, and r²SCAN more so, tend to spread a hole or an extra electron too widely, which makes such ions too stable. An anion counts only if it holds its electron, in ωB97M-V and at its own structure, since the energy of one that doesn't depends on the basis.", "shared_terms": "Every method's value includes the same spin–orbit shift, from two-component X2C with Boettger's screening, in a split-valence basis, with 30% exact and 70% non-collinear Slater exchange, whose spin part is scaled where a transition metal's spin would otherwise change. In tests that scaling itself lowered a state by up to 0.14 eV (2% of an ionisation energy), and which states had it isn't recorded. The shift can also miss much of a degenerate level's lowering, which matters most in small radicals of heavy metals. Adiabatic values and thresholds are for 0 K, with the same unscaled zero-point energies. Vertical ones have none. An affinity is positive where the anion lies below the neutral.", "neutrals_whose_search_was_refined_in_PBE0-D3(BJ)_in_dft": ["ScCl3(NMe3)", "ScCl3", "NMe3"]}, "checks_against_measurements": ["On 24 measured vertical ionisation energies of transition metals' compounds (d⁰ and d¹⁰ halides and oxides, metallocenes and two carbonyls), ωB97M-V is off by a mean of 0.22 eV (2.3%), which passes the limit of 5% that was set beforehand, as do its trends. It had no case like this one, so this counts as unchecked.", "On 23 measured adiabatic ionisation energies of transition metals' compounds (small oxides, carbonyls, Cp compounds and three monofluorides), ωB97M-V is off by a mean of 0.22 eV (2.9%), which passes the limit of 5% that was set beforehand, as do its trends. It had no case like this one, so this counts as unchecked.", "On 36 measured adiabatic electron affinities of transition metals' compounds (mostly oxides and carbonyls, with only two halides), ωB97M-V is off by a mean of 0.20 eV (9.8%), which passes the limit of 12% that was set beforehand, as do its trends. It had no case like this one, so this counts as unchecked.", "On 14 measured vertical detachment energies (two thirds of them of metal halides' closed-shell anions), ωB97M-V is off by a mean of 0.13 eV (2.7%), but that is too few to judge. It gave no value for 1 more. Its mean signed error is -2.0%, and its largest is 0.22 eV. Its differences between related molecules are 17% off, and 5 of the 5 that are clearly not zero have the right sign. The other methods' mean errors are PBE0-D3(BJ) 11.1% on 14, r²SCAN-D4 15.0% on 14, B2GP-PLYP-D3(BJ) 5.4% on 14, CCSD(T) 1.2% on 14.", "On 16 measured thresholds of dissociative ionisation (of halomethanes, three hydrides and three carbonyls), ωB97M-V is off by a mean of 0.25 eV (2.1%), which passes the limit of 3% that was set beforehand, as do its trends. It had no case like this one, so this counts as unchecked.", "Vertical affinities and the other thresholds have no check of their own."], "check_of_the_search": "120 of these molecules, of up to 25 atoms, were drawn at random and calculated again from other starts, with twice the search. Of 63 main-group ones, 59 kept their ionisation energies and adiabatic affinity within 0.05 eV (about 0.5% of an ionisation energy), and in 1 a value changed by over 0.2 eV or only one search found the ion. Of 57 with a transition metal, 54 kept their ionisation energies and adiabatic affinity within 0.05 eV (about 0.5% of an ionisation energy), and in none a value changed by over 0.2 eV or only one search found the ion.", "check_in_a_second_code": "Psi4 1.11 repeated ωB97M-V's single points for 56 small molecules drawn at random, from its own first guess and with no search for the electronic state. Of 99 adiabatic ionisation energies and affinities, 88 agree within 0.02 eV (about 0.2% of an ionisation energy, or 1% of an affinity), and 9 differ by over 0.1 eV. In 8 of those Psi4's total energies are the higher, as they would be if it stopped in a higher state. The median difference is 0.3 meV. ", "doubts": ["Some of these results are doubtful; see the notes after them."], "ionisation": {"vertical_ionisation_energy": {"eV": {"ωB97M-V": 10.83, "PBE0-D3(BJ)": 10.28, "r²SCAN-D4": 10.01, "B2GP-PLYP-D3(BJ)": 10.64}, "agreement": "They agree on its sign, and span 0.82 eV (8% of ωB97M-V's).", "of_which_eV": {"spin–orbit": -0.01}}, "adiabatic_ionisation_energy": {"the_ion_is": "loosely held pieces", "eV": {"ωB97M-V": 9.22, "PBE0-D3(BJ)": 9.01, "r²SCAN-D4": 8.9, "B2GP-PLYP-D3(BJ)": 9.34}, "agreement": "They agree on its sign, and span 0.44 eV (5% of ωB97M-V's).", "of_which_eV": {"zero-point": -0.09, "spin–orbit": 0.0}}, "the_ion's_relaxation_from_the_neutral's_structure_in_ωB97M-V_eV": -1.52, "the_orbital_that_is_emptied_in_ωB97M-V": {"percent_on": {"Cl 3p": 99}, "rms_radius_Å": 2.5, "without_that_electron_it_is_a": "doublet"}, "notes": ["ScCl3(NMe3)⁺ has 1 stretched or broken Sc–N bond (3.94 Å). Without the long bond, its pieces are ScCl3 (Hirshfeld charge +0.10) and C3H9N (Hirshfeld charge +0.90).", "A spectrum is unlikely to show the adiabatic value, since that form is so unlike the neutral, and a barrier may lie between them.", "In the search's def2-SVP, the lowest form with the neutral's bonds is a doublet 0.6 eV higher, which may not be a minimum."]}, "attachment": {"adiabatic_electron_affinity": {"eV": {"ωB97M-V": 0.54, "PBE0-D3(BJ)": 0.45, "r²SCAN-D4": 0.39, "B2GP-PLYP-D3(BJ)": 0.26}, "agreement": "They agree on its sign, and span 0.28 eV (52% of ωB97M-V's).", "of_which_eV": {"zero-point": 0.05, "spin–orbit": 0.0}}, "anion's_vertical_detachment_energy": {"eV": {"ωB97M-V": 1.2, "PBE0-D3(BJ)": 1.12, "r²SCAN-D4": 1.04, "B2GP-PLYP-D3(BJ)": 0.95}, "agreement": "They agree on its sign, and span 0.25 eV (21% of ωB97M-V's).", "of_which_eV": {"spin–orbit": 0.0}}, "the_extra_electron's_orbital_in_the_relaxed_anion_in_ωB97M-V": {"percent_on": {"Sc 3d": 61, "Sc 4s": 10, "Cl 3p": 4, "beyond the free atoms' filled and partly filled shells": 24}, "rms_radius_Å": 1.5, "without_that_electron_it_is_a": "singlet"}, "notes": ["At the neutral's structure, ScCl3(NMe3)⁻ isn't bound in these calculations, so no vertical affinity is given.", "With its dipole of 6.2 D in ωB97M-V, the neutral probably does hold an electron at its own structure, in a diffuse orbital, by up to a few tenths of an eV."]}, "breaking": {"a_threshold_is": "The least energy that an electron has to bring, for two parts at rest in their lowest forms. An ion can appear later than that, since no barrier or rate of breaking is calculated, and attachment happens only at the molecule's resonances, which aren't calculated either. A negative threshold means that the step gives out energy. To break a bond into neutrals or an ion pair, an electron usually has to excite the molecule first, which can take several eV more than the energy given. Only the breaks that are listed were calculated, and another, such as one within a ligand or the loss of H2 or HX, may need less.", "breaks": [{"parts": [{"species": "ScCl2(NMe3)", "name": "dichloro(trimethylamine)scandium", "spins": {"ScCl2(NMe3)": "doublet", "ScCl2(NMe3)⁺": "singlet", "ScCl2(NMe3)⁻": "triplet"}, "in_ωB97M-V_eV": {"adiabatic ionisation energy": 5.92, "adiabatic electron affinity": 0.15}}, {"species": "Cl", "name": "chlorine atom", "spins": {"Cl": "doublet", "Cl⁺": "triplet", "Cl⁻": "singlet"}, "in_ωB97M-V_eV": {"adiabatic ionisation energy": 12.99, "adiabatic electron affinity": 3.59}}], "thresholds": [{"bond dissociation energy at 0 K": "ScCl3(NMe3) → ScCl2(NMe3) + Cl", "eV": {"ωB97M-V": 5.36, "PBE0-D3(BJ)": 5.33, "r²SCAN-D4": 5.44, "B2GP-PLYP-D3(BJ)": 5.51}, "agreement": "They agree on its sign, and span 0.18 eV (3% of ωB97M-V's).", "of_which_eV": {"zero-point": -0.06, "spin–orbit": -0.04}}, {"dissociative ionisation": "e⁻ + ScCl3(NMe3) → ScCl2(NMe3)⁺ + Cl + 2 e⁻", "eV": {"ωB97M-V": 11.28, "PBE0-D3(BJ)": 11.18, "r²SCAN-D4": 11.24, "B2GP-PLYP-D3(BJ)": 11.3}, "agreement": "They agree on its sign, and span 0.12 eV (1% of ωB97M-V's).", "of_which_eV": {"zero-point": -0.06, "spin–orbit": -0.04}, "dissociation_energy_of_ScCl3(NMe3)⁺_into_these_in_ωB97M-V_eV": 2.07}, {"dissociative ionisation": "e⁻ + ScCl3(NMe3) → ScCl2(NMe3) + Cl⁺ + 2 e⁻", "eV": {"ωB97M-V": 18.34, "PBE0-D3(BJ)": 18.31, "r²SCAN-D4": 18.47, "B2GP-PLYP-D3(BJ)": 18.4}, "agreement": "They agree on its sign, and span 0.16 eV (1% of ωB97M-V's).", "of_which_eV": {"zero-point": -0.06, "spin–orbit": -0.01}, "dissociation_energy_of_ScCl3(NMe3)⁺_into_these_in_ωB97M-V_eV": 9.13}, {"dissociative attachment": "e⁻ + ScCl3(NMe3) → ScCl2(NMe3)⁻ + Cl", "eV": {"ωB97M-V": 5.21, "PBE0-D3(BJ)": 5.1, "r²SCAN-D4": 5.19, "B2GP-PLYP-D3(BJ)": 5.42}, "agreement": "They agree on its sign, and span 0.32 eV (6% of ωB97M-V's).", "of_which_eV": {"zero-point": -0.08, "spin–orbit": -0.04}, "dissociation_energy_of_ScCl3(NMe3)⁻_into_these_in_ωB97M-V_eV": 5.75}, {"dissociative attachment": "e⁻ + ScCl3(NMe3) → ScCl2(NMe3) + Cl⁻", "eV": {"ωB97M-V": 1.77, "PBE0-D3(BJ)": 1.81, "r²SCAN-D4": 1.87, "B2GP-PLYP-D3(BJ)": 2.0}, "agreement": "They agree on its sign, and span 0.23 eV (13% of ωB97M-V's).", "of_which_eV": {"zero-point": -0.06, "spin–orbit": 0.0}, "dissociation_energy_of_ScCl3(NMe3)⁻_into_these_in_ωB97M-V_eV": 2.31}, {"ion pair": "e⁻ + ScCl3(NMe3) → ScCl2(NMe3)⁺ + Cl⁻ + e⁻", "eV": {"ωB97M-V": 7.69, "PBE0-D3(BJ)": 7.66, "r²SCAN-D4": 7.67, "B2GP-PLYP-D3(BJ)": 7.79}, "agreement": "They agree on its sign, and span 0.13 eV (2% of ωB97M-V's).", "of_which_eV": {"zero-point": -0.06, "spin–orbit": 0.0}}]}, {"parts": [{"species": "ScCl3", "name": "scandium trichloride", "spins": {"ScCl3": "singlet", "ScCl3⁺": "doublet", "ScCl3⁻": "doublet"}, "in_ωB97M-V_eV": {"adiabatic ionisation energy": 10.93, "adiabatic electron affinity": 1.92}}, {"species": "NMe3", "name": "trimethylamine", "spins": {"NMe3": "singlet", "NMe3⁺": "doublet"}, "in_ωB97M-V_eV": {"adiabatic ionisation energy": 7.72}, "notes": ["No form of NMe3⁻ was found that holds its electron and lies less than 1 eV above NMe3, in ωB97X-D3(BJ) and without zero-point energy."]}], "thresholds": [{"bond dissociation energy at 0 K": "ScCl3(NMe3) → ScCl3 + NMe3", "eV": {"ωB97M-V": 1.84, "PBE0-D3(BJ)": 1.82, "r²SCAN-D4": 1.81, "B2GP-PLYP-D3(BJ)": 1.97}, "agreement": "They agree on its sign, and span 0.16 eV (9% of ωB97M-V's).", "of_which_eV": {"zero-point": -0.09, "spin–orbit": 0.0}}, {"dissociative ionisation": "e⁻ + ScCl3(NMe3) → ScCl3⁺ + NMe3 + 2 e⁻", "eV": {"ωB97M-V": 12.77, "PBE0-D3(BJ)": 12.55, "r²SCAN-D4": 12.46, "B2GP-PLYP-D3(BJ)": 12.92}, "agreement": "They agree on its sign, and span 0.46 eV (4% of ωB97M-V's).", "of_which_eV": {"zero-point": -0.09, "spin–orbit": 0.0}, "dissociation_energy_of_ScCl3(NMe3)⁺_into_these_in_ωB97M-V_eV": 3.56}, {"dissociative ionisation": "e⁻ + ScCl3(NMe3) → ScCl3 + NMe3⁺ + 2 e⁻", "eV": {"ωB97M-V": 9.57, "PBE0-D3(BJ)": 9.38, "r²SCAN-D4": 9.27, "B2GP-PLYP-D3(BJ)": 9.68}, "agreement": "They agree on its sign, and span 0.41 eV (4% of ωB97M-V's).", "of_which_eV": {"zero-point": -0.13, "spin–orbit": 0.0}, "dissociation_energy_of_ScCl3(NMe3)⁺_into_these_in_ωB97M-V_eV": 0.35}, {"dissociative attachment": "e⁻ + ScCl3(NMe3) → ScCl3⁻ + NMe3", "eV": {"ωB97M-V": -0.08, "PBE0-D3(BJ)": -0.04, "r²SCAN-D4": -0.03, "B2GP-PLYP-D3(BJ)": 0.19}, "agreement": "They disagree on its sign, and span 0.27 eV (338% of ωB97M-V's).", "of_which_eV": {"zero-point": -0.11, "spin–orbit": 0.0}, "dissociation_energy_of_ScCl3(NMe3)⁻_into_these_in_ωB97M-V_eV": 0.46}, {"ion pair": "e⁻ + ScCl3(NMe3) → ScCl3⁻ + NMe3⁺ + e⁻", "eV": {"ωB97M-V": 7.65, "PBE0-D3(BJ)": 7.52, "r²SCAN-D4": 7.44, "B2GP-PLYP-D3(BJ)": 7.89}, "agreement": "They agree on its sign, and span 0.45 eV (6% of ωB97M-V's).", "of_which_eV": {"zero-point": -0.15, "spin–orbit": 0.0}}]}], "notes": ["In ωB97M-V the lowest dissociative ionisation here is e⁻ + ScCl3(NMe3) → ScCl3 + NMe3⁺ + 2 e⁻, at 9.57 eV. It's the lowest in the other methods too.", "In ωB97M-V the lowest dissociative attachment here is e⁻ + ScCl3(NMe3) → ScCl3⁻ + NMe3, at -0.08 eV. It's the lowest in the other methods too."]}, "structures": [{"species": "ScCl3(NMe3)", "spin": "singlet", "in_ωB97X-D3(BJ)": {"parts": [{"part": "Sc", "count": 1, "Hirshfeld_charge_e": 0.46}, {"part": "Cl", "count": 3, "distances_Å": {"Sc–Cl": 2.305}, "Hirshfeld_charge_e": -0.27}, {"part": "NMe3", "count": 1, "distances_Å": {"Sc–N": 2.225}, "Hirshfeld_charge_e": 0.35}], "angles_degrees": {"Cl–Sc–Cl": [117], "Cl–Sc–N": [100]}, "zero_point_energy_eV": 3.482, "atoms_Å": "Sc 0.000 0.000 0.000; Cl -0.793 1.984 -0.864; Cl 1.690 0.129 1.563; Cl -1.515 -1.721 0.236; C 0.228 -0.899 -2.891; N 1.155 -0.744 -1.750; C 1.755 -2.046 -1.390; C 2.210 0.239 -2.071; H -0.225 0.073 -3.127; H 0.770 -1.276 -3.776; H -0.566 -1.609 -2.622; H 2.337 -2.448 -2.238; H 2.416 -1.916 -0.523; H 0.957 -2.755 -1.127; H 1.747 1.207 -2.308; H 2.872 0.362 -1.203; H 2.803 -0.104 -2.937"}}, {"species": "ScCl3(NMe3)⁺", "spin": "doublet", "⟨S²⟩_in_ωB97M-V": 0.75, "starts_relaxed": {"by the learned potential": 20, "by DFT": 3}, "in_ωB97X-D3(BJ)": {"parts": [{"part": "Sc", "count": 1, "Hirshfeld_charge_e": 0.72, "Hirshfeld_spin": 0.0}, {"part": "Cl", "count": 3, "distances_Å": {"Sc–Cl": 2.263}, "Hirshfeld_charge_e": -0.21, "Hirshfeld_spin": 0.0}, {"part": "NMe3", "count": 1, "distances_Å": {"Sc–N": 3.942}, "Hirshfeld_charge_e": 0.9, "Hirshfeld_spin": 0.99}], "angles_degrees": {"Cl–Sc–Cl": [109], "Cl–Sc–N": [70, 71]}, "zero_point_energy_eV": 3.389, "atoms_Å": "Sc 0.000 0.000 0.000; Cl -0.327 1.410 -1.740; Cl 2.210 -0.105 0.474; Cl -0.751 -2.061 -0.556; C 0.747 -1.286 -3.956; N 1.951 -1.321 -3.160; C 2.314 -2.528 -2.455; C 2.828 -0.175 -3.126; H 0.607 -0.291 -4.394; H 0.826 -2.054 -4.745; H -0.109 -1.547 -3.311; H 3.268 -2.902 -2.869; H 2.479 -2.280 -1.393; H 1.526 -3.282 -2.555; H 2.246 0.705 -2.805; H 3.665 -0.353 -2.441; H 3.196 0.015 -4.151"}}, {"species": "ScCl3(NMe3)⁻", "spin": "doublet", "⟨S²⟩_in_ωB97M-V": 0.75, "starts_relaxed": {"by the learned potential": 20, "by DFT": 3}, "in_ωB97X-D3(BJ)": {"parts": [{"part": "Sc", "count": 1, "Hirshfeld_charge_e": 0.16, "Hirshfeld_spin": 0.86}, {"part": "Cl", "count": 2, "distances_Å": {"Sc–Cl": 2.473}, "Hirshfeld_charge_e": -0.4, "Hirshfeld_spin": 0.02}, {"part": "Cl", "count": 1, "distances_Å": {"Sc–Cl": 2.435}, "Hirshfeld_charge_e": -0.43, "Hirshfeld_spin": 0.03}, {"part": "NMe3", "count": 1, "distances_Å": {"Sc–N": 2.418}, "Hirshfeld_charge_e": 0.07, "Hirshfeld_spin": 0.07}], "angles_degrees": {"Cl–Sc–Cl": [113, 128], "Cl–Sc–N": [87, 122]}, "zero_point_energy_eV": 3.436, "atoms_Å": "Sc 0.000 0.000 0.000; Cl 0.832 -2.191 -0.792; Cl -1.419 1.126 -1.627; Cl -0.430 0.708 2.330; C 2.323 2.039 0.753; N 2.308 0.631 0.348; C 3.006 0.469 -0.930; C 2.916 -0.212 1.381; H 3.363 2.411 0.864; H 1.784 2.151 1.703; H 1.806 2.642 -0.009; H 4.060 0.810 -0.856; H 2.976 -0.587 -1.231; H 2.492 1.061 -1.703; H 2.860 -1.263 1.063; H 3.977 0.065 1.555; H 2.350 -0.096 2.316"}}], "notes_on_the_results": {"doubts": ["The singlet of ScCl2(NMe3)⁻ lies too close to its triplet to be sure of its spin."]}, "run_times": ["ωB97X-D3(BJ) relaxations of a neutral species, with its vibrations, and its single points in four functionals and with spin–orbit coupling, and its ions at that structure, its Hartree–Fock orbitals and its dipole in small fields, in PySCF, 2 runs (16 to 17 atoms): 1,339 to 1,614 s each on 8 vCPUs (AMD EPYC, Intel Xeon).", "search over the ions' shapes, conformers and spins, with the learned potential OrbMol-v2, 4 runs (4 to 17 atoms): 29 to 99 s each on 4 vCPUs (AMD EPYC).", "ωB97X-D3(BJ) relaxations of a cation, with its vibrations, and its single points in four functionals and with spin–orbit coupling, in PySCF, 2 runs (16 to 17 atoms): 629 to 2,261 s each on 8 vCPUs (AMD EPYC, Intel Xeon).", "ωB97X-D3(BJ) relaxations of an anion, with its vibrations, and its single points in four functionals and with spin–orbit coupling, in PySCF, 2 runs (16 to 17 atoms): 1,970 to 2,900 s each on 8 vCPUs (AMD EPYC).", "search over shapes, conformers and spins, with the learned potential OrbMol-v2 (16 atoms): 46 s on 4 vCPUs (AMD EPYC).", "ωB97X-D3(BJ) relaxations of a neutral species, with its vibrations, and its single points in four functionals and with spin–orbit coupling, and its ions at that structure, its Hartree–Fock orbitals and its dipole in small fields, in PySCF, 3 runs (1 to 13 atoms): 20 to 304 s each on 4 vCPUs (AMD EPYC, Intel Xeon).", "ωB97X-D3(BJ) relaxations of a cation, with its vibrations, and its single points in four functionals and with spin–orbit coupling, in PySCF, 3 runs (1 to 13 atoms): 14 to 417 s each on 4 vCPUs (AMD EPYC).", "ωB97X-D3(BJ) relaxations of an anion, with its vibrations, and its single points in four functionals and with spin–orbit coupling, in PySCF, 2 runs (1 to 4 atoms): 13 to 412 s each on 4 vCPUs (AMD EPYC).", "ωB97X-D3(BJ) relaxations of an anion, in PySCF (13 atoms): 129 s on 4 vCPUs (AMD EPYC)."]}